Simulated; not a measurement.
{"material": "amorphous Sr₀.₇Si₀.₃O₀.₇₉N₀.₃₄ on GaN", "family": "amorphous insulators on GaN and silicon carbide", "design": {"channel": "GaN", "host": "Sr", "guest": "Si", "share": 0.3, "nitrogen": 0.3}, "what": "one periodic stack of amorphous Sr₀.₇Si₀.₃O₀.₇₉N₀.₃₄ and GaN(0001), with two interfaces", "formula": "Ga120Sr37H18N140O48Si16", "method": "Quenched from the melt with the learned potential PET-MAD, and partly relaxed in r²SCAN with the channel's inner planes held. The barriers use this stack's line-up, HSE06 edges for the channel, and dielectric-dependent PBE0 edges for the vibrating glass. The channel is two mirrored halves, whose backs are capped with hydrogen and face each other across a gap.", "check_against_measurements": {"summary": "Barriers for holes were compared with 18 photoemission values from three groups, mostly of simple oxides on GaN. A change of insulator within one group's values was 0.63 eV off, against 1.03 eV for predicting no change, but among the metal oxides alone it was hardly better than predicting no change. Barriers for electrons failed the same check (1.6 eV off, no better than no change), and oxynitrides, the interface's own dipole and the other properties are unchecked.", "properties": {"barrier for holes": {"bar": "missed, with an error in a change of 0.63 eV, where 0.5 was allowed and predicting no change gives 1.03", "least_change_taken_as_resolved": "0.65 eV"}}, "failed": {"barrier for electrons": "an error in a change of 1.63 eV, against a bar of 0.50 and 1.60 for predicting no change"}}, "known_limit": "Against 12 measured cases on GaN and SiC, ten of this method's conduction edges were within about 0.8 eV, as often high as low. MgO's was about 3 eV too low, and that of an oxide of Al and Ti 1.5 eV too high. So a change in the barrier for electrons between insulators was no better than predicting none.", "caveats": ["By our own rule, a cell is partly crystallised if its cations' strongest Bragg peak is over half a perfect crystal's. Glassy ones have 0.15 to 0.4 of it, and some lie between.", "The hybrid's gaps of these glasses can miss those of real films by about 2 eV either way. Silica's is 9.9 eV against a measured 8.9 (Afanas'ev and Stesmans, 2000), and MgO's barriers on GaN are 2.3 eV for holes and 0.1 for electrons, against a measured 1.2 and 2.8 (Supardan and colleagues, 2019)."], "quench_ps": 13.8, "partly_crystallised": false, "strongest_bragg_peak_of_the_cations": 0.176, "barriers_ev": {"electrons": null, "holes": null}, "r2scan_gap_at_one_k_point_ev": 0.107, "largest_force_left_ev_angstrom": 0.246, "structure_from_learned_potential": {"lattice_angstrom": [[9.567, 5.524, 0.0], [-9.567, 5.524, 0.0], [0.0, 0.0, 50.661]], "sites_fractional": [["Ga", 0.9992, 0.4977, 0.5525], ["Ga", 0.1683, 0.8328, 0.5522], ["Ga", 0.002, 0.9999, 0.5533], ["Ga", 0.1682, 0.3403, 0.5545], ["Ga", 0.3344, 0.6668, 0.5429], ["Ga", 0.339, 0.1667, 0.5508], ["Ga", 0.5035, 0.4999, 0.5543], ["Ga", 0.6687, 0.8292, 0.5578], ["Ga", 0.4996, 0.9996, 0.5536], ["Ga", 0.6729, 0.3433, 0.5579], ["Ga", 0.8378, 0.6682, 0.5545], ["Ga", 0.8347, 0.1657, 0.5563], ["N", 0.1659, 0.6658, 0.5401], ["N", 0.3352, 0.997, 0.5396], ["N", 0.1692, 0.1703, 0.5423], ["N", 0.3364, 0.5002, 0.5397], ["N", 0.5049, 0.8353, 0.5419], ["N", 0.5057, 0.3352, 0.5413], ["N", 0.6708, 0.668, 0.5421], ["N", 0.8321, 0.9972, 0.5428], ["N", 0.6669, 0.169, 0.5437], ["N", 0.8355, 0.5024, 0.5407], ["N", 0.0024, 0.8342, 0.5404], ["N", 0.9985, 0.3309, 0.5412], ["Ga", 0.1633, 0.6663, 0.5009], ["Ga", 0.3338, 0.9995, 0.5016], ["Ga", 0.1664, 0.1669, 0.5028], ["Ga", 0.3338, 0.4963, 0.5011], ["Ga", 0.5049, 0.8373, 0.5018], ["Ga", 0.5026, 0.3344, 0.5028], ["Ga", 0.6677, 0.6674, 0.5034], ["Ga", 0.8329, 0.9998, 0.5036], ["Ga", 0.6678, 0.1689, 0.5039], ["Ga", 0.8322, 0.5, 0.5027], ["Ga", 0.9991, 0.833, 0.5022], ["Ga", 0.9992, 0.3322, 0.5028], ["N", 0.0, 0.5, 0.4899], ["N", 0.1667, 0.8333, 0.4899], ["N", 0.0, 0.0, 0.4899], ["N", 0.1667, 0.3333, 0.4899], ["N", 0.3333, 0.6667, 0.4899], ["N", 0.3333, 0.1667, 0.4899], ["N", 0.5, 0.5, 0.4899], ["N", 0.6667, 0.8333, 0.4899], ["N", 0.5, 0.0, 0.4899], ["N", 0.6667, 0.3333, 0.4899], ["N", 0.8333, 0.6667, 0.4899], ["N", 0.8333, 0.1667, 0.4899], ["Ga", 0.0, 0.5, 0.4513], ["Ga", 0.1667, 0.8333, 0.4513], ["Ga", 0.0, 0.0, 0.4513], ["Ga", 0.1667, 0.3333, 0.4513], ["Ga", 0.3333, 0.6667, 0.4513], ["Ga", 0.3333, 0.1667, 0.4513], ["Ga", 0.5, 0.5, 0.4513], ["Ga", 0.6667, 0.8333, 0.4513], ["Ga", 0.5, 0.0, 0.4513], ["Ga", 0.6667, 0.3333, 0.4513], ["Ga", 0.8333, 0.6667, 0.4513], ["Ga", 0.8333, 0.1667, 0.4513], ["N", 0.1667, 0.6667, 0.4387], ["N", 0.3333, 1.0, 0.4387], ["N", 0.1667, 0.1667, 0.4387], ["N", 0.3333, 0.5, 0.4387], ["N", 0.5, 0.8333, 0.4387], ["N", 0.5, 0.3333, 0.4387], ["N", 0.6667, 0.6667, 0.4387], ["N", 0.8333, 1.0, 0.4387], ["N", 0.6667, 0.1667, 0.4387], ["N", 0.8333, 0.5, 0.4387], ["N", 0.0, 0.8333, 0.4387], ["N", 1.0, 0.3333, 0.4387], ["Ga", 0.1667, 0.6667, 0.4], ["Ga", 0.3333, 1.0, 0.4], ["Ga", 0.1667, 0.1667, 0.4], ["Ga", 0.3333, 0.5, 0.4], ["Ga", 0.5, 0.8333, 0.4], ["Ga", 0.5, 0.3333, 0.4], ["Ga", 0.6667, 0.6667, 0.4], ["Ga", 0.8333, 1.0, 0.4], ["Ga", 0.6667, 0.1667, 0.4], ["Ga", 0.8333, 0.5, 0.4], ["Ga", 0.0, 0.8333, 0.4], ["Ga", 1.0, 0.3333, 0.4], ["N", 0.0, 0.5, 0.3874], ["N", 0.1667, 0.8333, 0.3874], ["N", 0.0, 0.0, 0.3874], ["N", 0.1667, 0.3333, 0.3874], ["N", 0.3333, 0.6667, 0.3874], ["N", 0.3333, 0.1667, 0.3874], ["N", 0.5, 0.5, 0.3874], ["N", 0.6667, 0.8333, 0.3874], ["N", 0.5, 0.0, 0.3874], ["N", 0.6667, 0.3333, 0.3874], ["N", 0.8333, 0.6667, 0.3874], ["N", 0.8333, 0.1667, 0.3874], ["Ga", 0.0, 0.5, 0.3488], ["Ga", 0.1667, 0.8333, 0.3488], ["Ga", 0.0, 0.0, 0.3488], ["Ga", 0.1667, 0.3333, 0.3488], ["Ga", 0.3333, 0.6667, 0.3488], ["Ga", 0.3333, 0.1667, 0.3488], ["Ga", 0.5, 0.5, 0.3488], ["Ga", 0.6667, 0.8333, 0.3488], ["Ga", 0.5, 0.0, 0.3488], ["Ga", 0.6667, 0.3333, 0.3488], ["Ga", 0.8333, 0.6667, 0.3488], ["Ga", 0.8333, 0.1667, 0.3488], ["N", 0.1667, 0.6667, 0.3361], ["N", 0.3333, 1.0, 0.3361], ["N", 0.1667, 0.1667, 0.3361], ["N", 0.3333, 0.5, 0.3361], ["N", 0.5, 0.8333, 0.3361], ["N", 0.5, 0.3333, 0.3361], ["N", 0.6667, 0.6667, 0.3361], ["N", 0.8333, 1.0, 0.3361], ["N", 0.6667, 0.1667, 0.3361], ["N", 0.8333, 0.5, 0.3361], ["N", 0.0, 0.8333, 0.3361], ["N", 1.0, 0.3333, 0.3361], ["H", 0.3333, 1.0, 0.316], ["H", 0.1667, 0.1667, 0.316], ["H", 0.3333, 0.5, 0.316], ["H", 0.5, 0.8333, 0.316], ["H", 0.6667, 0.6667, 0.316], ["H", 0.6667, 0.1667, 0.316], ["H", 0.8333, 0.5, 0.316], ["H", 0.0, 0.8333, 0.316], ["H", 1.0, 0.3333, 0.316], ["Ga", 0.9992, 0.5194, 0.0015], ["Ga", 0.1462, 0.8116, 0.0019], ["Ga", 0.9984, 0.9966, 0.0021], ["Ga", 0.1459, 0.3252, 0.9976], ["Ga", 0.3422, 0.6846, 0.0006], ["Ga", 0.3312, 0.1659, 0.006], ["Ga", 0.4985, 0.4968, 0.9978], ["Ga", 0.6705, 0.8414, 0.0017], ["Ga", 0.487, 0.9758, 0.9981], ["Ga", 0.6624, 0.328, 0.9951], ["Ga", 0.8507, 0.6649, 0.9998], ["Ga", 0.8527, 0.1744, 0.9994], ["N", 0.1742, 0.6672, 0.0155], ["N", 0.3245, 0.9921, 0.0099], ["N", 0.1651, 0.1691, 0.0123], ["N", 0.3273, 0.4995, 0.0079], ["N", 0.5072, 0.8328, 0.0162], ["N", 0.4994, 0.3314, 0.0122], ["N", 0.6725, 0.6675, 0.0088], ["N", 0.8381, 0.005, 0.0136], ["N", 0.6641, 0.1565, 0.0074], ["N", 0.8202, 0.489, 0.0137], ["N", 0.9975, 0.8365, 0.0156], ["N", 0.9986, 0.3482, 0.0138], ["Ga", 0.1674, 0.6656, 0.0529], ["Ga", 0.3325, 0.9974, 0.0515], ["Ga", 0.1651, 0.1673, 0.0519], ["Ga", 0.3319, 0.5, 0.0499], ["Ga", 0.5008, 0.8333, 0.0531], ["Ga", 0.503, 0.3353, 0.0514], ["Ga", 0.6684, 0.667, 0.0501], ["Ga", 0.8335, 0.0009, 0.0519], ["Ga", 0.667, 0.1661, 0.0493], ["Ga", 0.8314, 0.4979, 0.0515], ["Ga", 0.9992, 0.8334, 0.0529], ["Ga", 0.9998, 0.3356, 0.0517], ["N", 0.0, 0.5, 0.0639], ["N", 0.1667, 0.8333, 0.0639], ["N", 0.0, 0.0, 0.0639], ["N", 0.1667, 0.3333, 0.0639], ["N", 0.3333, 0.6667, 0.0639], ["N", 0.3333, 0.1667, 0.0639], ["N", 0.5, 0.5, 0.0639], ["N", 0.6667, 0.8333, 0.0639], ["N", 0.5, 0.0, 0.0639], ["N", 0.6667, 0.3333, 0.0639], ["N", 0.8333, 0.6667, 0.0639], ["N", 0.8333, 0.1667, 0.0639], ["Ga", 0.0, 0.5, 0.1025], ["Ga", 0.1667, 0.8333, 0.1025], ["Ga", 0.0, 0.0, 0.1025], ["Ga", 0.1667, 0.3333, 0.1025], ["Ga", 0.3333, 0.6667, 0.1025], ["Ga", 0.3333, 0.1667, 0.1025], ["Ga", 0.5, 0.5, 0.1025], ["Ga", 0.6667, 0.8333, 0.1025], ["Ga", 0.5, 0.0, 0.1025], ["Ga", 0.6667, 0.3333, 0.1025], ["Ga", 0.8333, 0.6667, 0.1025], ["Ga", 0.8333, 0.1667, 0.1025], ["N", 0.1667, 0.6667, 0.1152], ["N", 0.3333, 1.0, 0.1152], ["N", 0.1667, 0.1667, 0.1152], ["N", 0.3333, 0.5, 0.1152], ["N", 0.5, 0.8333, 0.1152], ["N", 0.5, 0.3333, 0.1152], ["N", 0.6667, 0.6667, 0.1152], ["N", 0.8333, 1.0, 0.1152], ["N", 0.6667, 0.1667, 0.1152], ["N", 0.8333, 0.5, 0.1152], ["N", 0.0, 0.8333, 0.1152], ["N", 1.0, 0.3333, 0.1152], ["Ga", 0.1667, 0.6667, 0.1538], ["Ga", 0.3333, 1.0, 0.1538], ["Ga", 0.1667, 0.1667, 0.1538], ["Ga", 0.3333, 0.5, 0.1538], ["Ga", 0.5, 0.8333, 0.1538], ["Ga", 0.5, 0.3333, 0.1538], ["Ga", 0.6667, 0.6667, 0.1538], ["Ga", 0.8333, 1.0, 0.1538], ["Ga", 0.6667, 0.1667, 0.1538], ["Ga", 0.8333, 0.5, 0.1538], ["Ga", 0.0, 0.8333, 0.1538], ["Ga", 1.0, 0.3333, 0.1538], ["N", 0.0, 0.5, 0.1664], ["N", 0.1667, 0.8333, 0.1664], ["N", 0.0, 0.0, 0.1664], ["N", 0.1667, 0.3333, 0.1664], ["N", 0.3333, 0.6667, 0.1664], ["N", 0.3333, 0.1667, 0.1664], ["N", 0.5, 0.5, 0.1664], ["N", 0.6667, 0.8333, 0.1664], ["N", 0.5, 0.0, 0.1664], ["N", 0.6667, 0.3333, 0.1664], ["N", 0.8333, 0.6667, 0.1664], ["N", 0.8333, 0.1667, 0.1664], ["Ga", 0.0, 0.5, 0.2051], ["Ga", 0.1667, 0.8333, 0.2051], ["Ga", 0.0, 0.0, 0.2051], ["Ga", 0.1667, 0.3333, 0.2051], ["Ga", 0.3333, 0.6667, 0.2051], ["Ga", 0.3333, 0.1667, 0.2051], ["Ga", 0.5, 0.5, 0.2051], ["Ga", 0.6667, 0.8333, 0.2051], ["Ga", 0.5, 0.0, 0.2051], ["Ga", 0.6667, 0.3333, 0.2051], ["Ga", 0.8333, 0.6667, 0.2051], ["Ga", 0.8333, 0.1667, 0.2051], ["N", 0.1667, 0.6667, 0.2177], ["N", 0.3333, 1.0, 0.2177], ["N", 0.1667, 0.1667, 0.2177], ["N", 0.3333, 0.5, 0.2177], ["N", 0.5, 0.8333, 0.2177], ["N", 0.5, 0.3333, 0.2177], ["N", 0.6667, 0.6667, 0.2177], ["N", 0.8333, 1.0, 0.2177], ["N", 0.6667, 0.1667, 0.2177], ["N", 0.8333, 0.5, 0.2177], ["N", 0.0, 0.8333, 0.2177], ["N", 1.0, 0.3333, 0.2177], ["H", 0.3333, 1.0, 0.2378], ["H", 0.1667, 0.1667, 0.2378], ["H", 0.3333, 0.5, 0.2378], ["H", 0.5, 0.8333, 0.2378], ["H", 0.6667, 0.6667, 0.2378], ["H", 0.6667, 0.1667, 0.2378], ["H", 0.8333, 0.5, 0.2378], ["H", 0.0, 0.8333, 0.2378], ["H", 1.0, 0.3333, 0.2378], ["N", 0.1749, 0.8506, 0.5902], ["Sr", 0.6531, 0.6043, 0.6222], ["O", 0.2379, 0.9101, 0.8942], ["O", 0.6001, 0.1851, 0.8671], ["O", 0.8346, 0.1802, 0.65], ["O", 0.7715, 0.4091, 0.7669], ["Sr", 0.1342, 0.2174, 0.8402], ["O", 0.6429, 0.8076, 0.5938], ["N", 0.9632, 0.0772, 0.8021], ["O", 0.8185, 0.2466, 0.7135], ["O", 0.3932, 0.5713, 0.6936], ["N", 0.0086, 0.2321, 0.9679], ["O", 0.6629, 0.4347, 0.6917], ["Si", 0.0265, 0.1138, 0.9471], ["Sr", 0.4253, 0.3615, 0.6812], ["Sr", 0.6045, 0.2736, 0.7317], ["O", 0.8485, 0.6278, 0.7996], ["O", 0.3558, 0.1415, 0.5869], ["Sr", 0.5195, 0.1356, 0.8245], ["O", 0.8359, 0.159, 0.5924], ["N", 0.6613, 0.3443, 0.9581], ["Sr", 0.8925, 0.5364, 0.9347], ["O", 0.7664, 0.087, 0.756], ["O", 0.5604, 0.9977, 0.9311], ["Sr", 0.8303, 0.9737, 0.6215], ["Sr", 0.2743, 0.9262, 0.7194], ["Si", 0.733, 0.0873, 0.7246], ["Sr", 0.5199, 0.9183, 0.7727], ["Sr", 0.8328, 0.6914, 0.6892], ["N", 0.1911, 0.1568, 0.9376], ["O", 0.5614, 0.021, 0.722], ["Si", 0.2953, 0.2918, 0.9186], ["Si", 0.3214, 0.5508, 0.6634], ["O", 0.4695, 0.1625, 0.7772], ["Si", 0.2493, 0.1804, 0.7323], ["O", 0.1822, 0.3802, 0.5895], ["O", 0.1455, 0.459, 0.6677], ["Sr", 0.5789, 0.8222, 0.683], ["O", 0.7859, 0.9908, 0.7095], ["Si", 0.0219, 0.8375, 0.6006], ["N", 0.2995, 0.2251, 0.8076], ["Sr", 0.7339, 0.4297, 0.8706], ["O", 0.4835, 0.4663, 0.9617], ["Si", 0.1096, 0.7519, 0.8945], ["Sr", 0.9493, 0.6264, 0.7496], ["O", 0.9816, 0.7659, 0.9096], ["Sr", 0.1647, 0.9721, 0.7912], ["Sr", 0.8551, 0.2693, 0.7899], ["N", 0.008, 0.6769, 0.9752], ["Sr", 0.9907, 0.1656, 0.6827], ["O", 0.7015, 0.8409, 0.7896], ["Sr", 0.8751, 0.9314, 0.7509], ["Sr", 0.6564, 0.1664, 0.6164], ["O", 0.9012, 0.5233, 0.6346], ["Sr", 0.5412, 0.5798, 0.7472], ["Sr", 0.2659, 0.5629, 0.9416], ["O", 0.4584, 0.9746, 0.5919], ["O", 0.3563, 0.7098, 0.6536], ["O", 0.6906, 0.5611, 0.9271], ["Si", 0.5244, 0.8595, 0.9479], ["Sr", 0.0124, 0.3531, 0.6195], ["O", 0.0467, 0.6771, 0.8657], ["O", 0.1776, 0.9158, 0.6768], ["Sr", 0.843, 0.388, 0.677], ["Si", 0.5732, 0.4146, 0.9425], ["O", 0.7356, 0.7899, 0.6573], ["Si", 0.1744, 0.9914, 0.6501], ["N", 0.3919, 0.4863, 0.6427], ["O", 0.015, 0.3524, 0.8404], ["O", 0.4819, 0.4969, 0.5894], ["N", 0.3722, 0.6639, 0.7547], ["Sr", 0.1556, 0.2946, 0.7758], ["Sr", 0.5194, 0.571, 0.8964], ["N", 0.6831, 0.046, 0.817], ["O", 0.5062, 0.7315, 0.9287], ["Sr", 0.7884, 0.191, 0.937], ["O", 0.3639, 0.174, 0.7127], ["Si", 0.8675, 0.5211, 0.6026], ["O", 0.9058, 0.0561, 0.924], ["N", 0.5685, 0.4476, 0.7894], ["N", 0.7085, 0.3847, 0.5948], ["O", 0.0403, 0.8627, 0.6333], ["Sr", 0.1659, 0.9098, 0.9439], ["Si", 0.3245, 0.9937, 0.5996], ["Sr", 0.4624, 0.102, 0.9035], ["O", 0.1426, 0.6521, 0.9136], ["O", 0.1776, 0.2685, 0.7199], ["O", 0.742, 0.3764, 0.8192], ["Si", 0.4264, 0.2829, 0.7846], ["O", 0.0333, 0.6231, 0.7035], ["Si", 0.7284, 0.4629, 0.7935], ["O", 0.9859, 0.9668, 0.9652], ["Sr", 0.1298, 0.6915, 0.6577], ["Sr", 0.1741, 0.4999, 0.7189], ["N", 0.0886, 0.4861, 0.7741], ["Sr", 0.7962, 0.153, 0.8607], ["Sr", 0.0868, 0.4598, 0.8824], ["O", 0.3649, 0.3095, 0.7546], ["O", 0.1596, 0.1284, 0.6523], ["N", 0.3837, 0.8148, 0.969], ["Sr", 0.3932, 0.6461, 0.6048], ["O", 0.6936, 0.6337, 0.8631], ["N", 0.9116, 0.9827, 0.8313], ["Sr", 0.9188, 0.82, 0.8649], ["O", 0.7833, 0.7022, 0.7341], ["O", 0.8616, 0.3535, 0.9008], ["Si", 0.7844, 0.9793, 0.8089], ["O", 0.0019, 0.5165, 0.589], ["Sr", 0.6441, 0.652, 0.8183], ["Si", 0.2359, 0.6451, 0.7725], ["Sr", 0.782, 0.8055, 0.9382], ["N", 0.2286, 0.7824, 0.7859], ["O", 0.3161, 0.0225, 0.6318], ["N", 0.4621, 0.3251, 0.9161], ["N", 0.8789, 0.6805, 0.593], ["O", 0.0043, 0.9695, 0.5904], ["N", 0.1398, 0.0266, 0.7461], ["Sr", 0.3027, 0.2906, 0.6121], ["O", 0.666, 0.8964, 0.9663], ["Sr", 0.0384, 0.5823, 0.8187], ["N", 0.2559, 0.402, 0.9038]]}, "structure_after_r2scan": {"lattice_angstrom": [[9.567, 5.524, 0.0], [-9.567, 5.524, 0.0], [0.0, 0.0, 50.661]], "sites_fractional": [["Ga", 0.9985, 0.498, 0.5528], ["Ga", 0.1677, 0.8339, 0.5523], ["Ga", 0.001, 0.9995, 0.5529], ["Ga", 0.1674, 0.3387, 0.5548], ["Ga", 0.3336, 0.6657, 0.5446], ["Ga", 0.3371, 0.168, 0.5509], ["Ga", 0.5043, 0.5033, 0.5548], ["Ga", 0.6715, 0.8329, 0.5581], ["Ga", 0.498, 0.0008, 0.5541], ["Ga", 0.6718, 0.3433, 0.5582], ["Ga", 0.837, 0.6677, 0.5543], ["Ga", 0.8358, 0.1675, 0.5566], ["N", 0.1658, 0.6664, 0.5403], ["N", 0.3348, 0.9985, 0.5397], ["N", 0.1678, 0.1697, 0.5418], ["N", 0.336, 0.4998, 0.5397], ["N", 0.5041, 0.836, 0.5424], ["N", 0.5048, 0.3368, 0.5416], ["N", 0.6715, 0.6705, 0.542], ["N", 0.8327, 0.9995, 0.5424], ["N", 0.6663, 0.169, 0.5438], ["N", 0.8347, 0.5019, 0.5406], ["N", 0.002, 0.8338, 0.5401], ["N", 0.9991, 0.3324, 0.5412], ["Ga", 0.1636, 0.6663, 0.5013], ["Ga", 0.3338, 0.9998, 0.5018], ["Ga", 0.1662, 0.167, 0.5028], ["Ga", 0.3338, 0.4968, 0.5015], ["Ga", 0.5045, 0.8371, 0.5023], ["Ga", 0.5026, 0.3349, 0.5031], ["Ga", 0.6678, 0.6678, 0.5035], ["Ga", 0.8327, 0.0001, 0.5036], ["Ga", 0.6677, 0.1688, 0.5042], ["Ga", 0.8323, 0.4999, 0.5028], ["Ga", 0.9991, 0.8328, 0.5022], ["Ga", 0.9993, 0.3323, 0.5029], ["N", 0.0, 0.5, 0.4899], ["N", 0.1667, 0.8333, 0.4899], ["N", 0.0, 0.0, 0.4899], ["N", 0.1667, 0.3333, 0.4899], ["N", 0.3333, 0.6667, 0.4899], ["N", 0.3333, 0.1667, 0.4899], ["N", 0.5, 0.5, 0.4899], ["N", 0.6667, 0.8333, 0.4899], ["N", 0.5, 0.0, 0.4899], ["N", 0.6667, 0.3333, 0.4899], ["N", 0.8333, 0.6667, 0.4899], ["N", 0.8333, 0.1667, 0.4899], ["Ga", 0.0, 0.5, 0.4513], ["Ga", 0.1667, 0.8333, 0.4513], ["Ga", 0.0, 0.0, 0.4513], ["Ga", 0.1667, 0.3333, 0.4513], ["Ga", 0.3333, 0.6667, 0.4513], ["Ga", 0.3333, 0.1667, 0.4513], ["Ga", 0.5, 0.5, 0.4513], ["Ga", 0.6667, 0.8333, 0.4513], ["Ga", 0.5, 0.0, 0.4513], ["Ga", 0.6667, 0.3333, 0.4513], ["Ga", 0.8333, 0.6667, 0.4513], ["Ga", 0.8333, 0.1667, 0.4513], ["N", 0.1667, 0.6667, 0.4387], ["N", 0.3333, 1.0, 0.4387], ["N", 0.1667, 0.1667, 0.4387], ["N", 0.3333, 0.5, 0.4387], ["N", 0.5, 0.8333, 0.4387], ["N", 0.5, 0.3333, 0.4387], ["N", 0.6667, 0.6667, 0.4387], ["N", 0.8333, 1.0, 0.4387], ["N", 0.6667, 0.1667, 0.4387], ["N", 0.8333, 0.5, 0.4387], ["N", 0.0, 0.8333, 0.4387], ["N", 1.0, 0.3333, 0.4387], ["Ga", 0.1667, 0.6667, 0.4], ["Ga", 0.3333, 1.0, 0.4], ["Ga", 0.1667, 0.1667, 0.4], ["Ga", 0.3333, 0.5, 0.4], ["Ga", 0.5, 0.8333, 0.4], ["Ga", 0.5, 0.3333, 0.4], ["Ga", 0.6667, 0.6667, 0.4], ["Ga", 0.8333, 1.0, 0.4], ["Ga", 0.6667, 0.1667, 0.4], ["Ga", 0.8333, 0.5, 0.4], ["Ga", 0.0, 0.8333, 0.4], ["Ga", 1.0, 0.3333, 0.4], ["N", 0.0, 0.5, 0.3874], ["N", 0.1667, 0.8333, 0.3874], ["N", 0.0, 0.0, 0.3874], ["N", 0.1667, 0.3333, 0.3874], ["N", 0.3333, 0.6667, 0.3874], ["N", 0.3333, 0.1667, 0.3874], ["N", 0.5, 0.5, 0.3874], ["N", 0.6667, 0.8333, 0.3874], ["N", 0.5, 0.0, 0.3874], ["N", 0.6667, 0.3333, 0.3874], ["N", 0.8333, 0.6667, 0.3874], ["N", 0.8333, 0.1667, 0.3874], ["Ga", 0.0, 0.5, 0.3488], ["Ga", 0.1667, 0.8333, 0.3488], ["Ga", 0.0, 0.0, 0.3488], ["Ga", 0.1667, 0.3333, 0.3488], ["Ga", 0.3333, 0.6667, 0.3488], ["Ga", 0.3333, 0.1667, 0.3488], ["Ga", 0.5, 0.5, 0.3488], ["Ga", 0.6667, 0.8333, 0.3488], ["Ga", 0.5, 0.0, 0.3488], ["Ga", 0.6667, 0.3333, 0.3488], ["Ga", 0.8333, 0.6667, 0.3488], ["Ga", 0.8333, 0.1667, 0.3488], ["N", 0.1667, 0.6667, 0.3361], ["N", 0.3333, 1.0, 0.3361], ["N", 0.1667, 0.1667, 0.3361], ["N", 0.3333, 0.5, 0.3361], ["N", 0.5, 0.8333, 0.3361], ["N", 0.5, 0.3333, 0.3361], ["N", 0.6667, 0.6667, 0.3361], ["N", 0.8333, 1.0, 0.3361], ["N", 0.6667, 0.1667, 0.3361], ["N", 0.8333, 0.5, 0.3361], ["N", 0.0, 0.8333, 0.3361], ["N", 1.0, 0.3333, 0.3361], ["H", 0.3333, 1.0, 0.316], ["H", 0.1667, 0.1667, 0.316], ["H", 0.3333, 0.5, 0.316], ["H", 0.5, 0.8333, 0.316], ["H", 0.6667, 0.6667, 0.316], ["H", 0.6667, 0.1667, 0.316], ["H", 0.8333, 0.5, 0.316], ["H", 0.0, 0.8333, 0.316], ["H", 1.0, 0.3333, 0.316], ["Ga", 0.0051, 0.5015, 0.9951], ["Ga", 0.1387, 0.8108, 0.0004], ["Ga", 0.9964, 0.9941, 0.0022], ["Ga", 0.1407, 0.321, 0.9971], ["Ga", 0.3369, 0.6853, 0.0001], ["Ga", 0.3323, 0.1667, 0.0065], ["Ga", 0.4999, 0.4997, 0.9979], ["Ga", 0.6665, 0.8413, 0.002], ["Ga", 0.4847, 0.9768, 0.9977], ["Ga", 0.6657, 0.3306, 0.9947], ["Ga", 0.8554, 0.6683, 0.9995], ["Ga", 0.8502, 0.1699, 0.9996], ["N", 0.1666, 0.6654, 0.0138], ["N", 0.3232, 0.9923, 0.01], ["N", 0.1648, 0.1677, 0.012], ["N", 0.3263, 0.4996, 0.0075], ["N", 0.5032, 0.8327, 0.016], ["N", 0.5006, 0.3336, 0.0119], ["N", 0.6723, 0.6696, 0.0092], ["N", 0.835, 0.0009, 0.0138], ["N", 0.6631, 0.1563, 0.0074], ["N", 0.8288, 0.4911, 0.0117], ["N", 0.997, 0.8375, 0.017], ["N", 0.997, 0.3353, 0.0151], ["Ga", 0.1653, 0.6645, 0.0514], ["Ga", 0.3316, 0.9963, 0.051], ["Ga", 0.1645, 0.1676, 0.0515], ["Ga", 0.3311, 0.4997, 0.0492], ["Ga", 0.5001, 0.833, 0.0529], ["Ga", 0.5036, 0.3359, 0.0511], ["Ga", 0.6692, 0.6675, 0.0499], ["Ga", 0.8336, 0.001, 0.0518], ["Ga", 0.6669, 0.1659, 0.0489], ["Ga", 0.8337, 0.4979, 0.0499], ["Ga", 0.9994, 0.8335, 0.0534], ["Ga", 0.9998, 0.3351, 0.0518], ["N", 0.0, 0.5, 0.0639], ["N", 0.1667, 0.8333, 0.0639], ["N", 0.0, 0.0, 0.0639], ["N", 0.1667, 0.3333, 0.0639], ["N", 0.3333, 0.6667, 0.0639], ["N", 0.3333, 0.1667, 0.0639], ["N", 0.5, 0.5, 0.0639], ["N", 0.6667, 0.8333, 0.0639], ["N", 0.5, 0.0, 0.0639], ["N", 0.6667, 0.3333, 0.0639], ["N", 0.8333, 0.6667, 0.0639], ["N", 0.8333, 0.1667, 0.0639], ["Ga", 0.0, 0.5, 0.1025], ["Ga", 0.1667, 0.8333, 0.1025], ["Ga", 0.0, 0.0, 0.1025], ["Ga", 0.1667, 0.3333, 0.1025], ["Ga", 0.3333, 0.6667, 0.1025], ["Ga", 0.3333, 0.1667, 0.1025], ["Ga", 0.5, 0.5, 0.1025], ["Ga", 0.6667, 0.8333, 0.1025], ["Ga", 0.5, 0.0, 0.1025], ["Ga", 0.6667, 0.3333, 0.1025], ["Ga", 0.8333, 0.6667, 0.1025], ["Ga", 0.8333, 0.1667, 0.1025], ["N", 0.1667, 0.6667, 0.1152], ["N", 0.3333, 1.0, 0.1152], ["N", 0.1667, 0.1667, 0.1152], ["N", 0.3333, 0.5, 0.1152], ["N", 0.5, 0.8333, 0.1152], ["N", 0.5, 0.3333, 0.1152], ["N", 0.6667, 0.6667, 0.1152], ["N", 0.8333, 1.0, 0.1152], ["N", 0.6667, 0.1667, 0.1152], ["N", 0.8333, 0.5, 0.1152], ["N", 0.0, 0.8333, 0.1152], ["N", 1.0, 0.3333, 0.1152], ["Ga", 0.1667, 0.6667, 0.1538], ["Ga", 0.3333, 1.0, 0.1538], ["Ga", 0.1667, 0.1667, 0.1538], ["Ga", 0.3333, 0.5, 0.1538], ["Ga", 0.5, 0.8333, 0.1538], ["Ga", 0.5, 0.3333, 0.1538], ["Ga", 0.6667, 0.6667, 0.1538], ["Ga", 0.8333, 1.0, 0.1538], ["Ga", 0.6667, 0.1667, 0.1538], ["Ga", 0.8333, 0.5, 0.1538], ["Ga", 0.0, 0.8333, 0.1538], ["Ga", 1.0, 0.3333, 0.1538], ["N", 0.0, 0.5, 0.1664], ["N", 0.1667, 0.8333, 0.1664], ["N", 0.0, 0.0, 0.1664], ["N", 0.1667, 0.3333, 0.1664], ["N", 0.3333, 0.6667, 0.1664], ["N", 0.3333, 0.1667, 0.1664], ["N", 0.5, 0.5, 0.1664], ["N", 0.6667, 0.8333, 0.1664], ["N", 0.5, 0.0, 0.1664], ["N", 0.6667, 0.3333, 0.1664], ["N", 0.8333, 0.6667, 0.1664], ["N", 0.8333, 0.1667, 0.1664], ["Ga", 0.0, 0.5, 0.2051], ["Ga", 0.1667, 0.8333, 0.2051], ["Ga", 0.0, 0.0, 0.2051], ["Ga", 0.1667, 0.3333, 0.2051], ["Ga", 0.3333, 0.6667, 0.2051], ["Ga", 0.3333, 0.1667, 0.2051], ["Ga", 0.5, 0.5, 0.2051], ["Ga", 0.6667, 0.8333, 0.2051], ["Ga", 0.5, 0.0, 0.2051], ["Ga", 0.6667, 0.3333, 0.2051], ["Ga", 0.8333, 0.6667, 0.2051], ["Ga", 0.8333, 0.1667, 0.2051], ["N", 0.1667, 0.6667, 0.2177], ["N", 0.3333, 1.0, 0.2177], ["N", 0.1667, 0.1667, 0.2177], ["N", 0.3333, 0.5, 0.2177], ["N", 0.5, 0.8333, 0.2177], ["N", 0.5, 0.3333, 0.2177], ["N", 0.6667, 0.6667, 0.2177], ["N", 0.8333, 1.0, 0.2177], ["N", 0.6667, 0.1667, 0.2177], ["N", 0.8333, 0.5, 0.2177], ["N", 0.0, 0.8333, 0.2177], ["N", 1.0, 0.3333, 0.2177], ["H", 0.3333, 1.0, 0.2378], ["H", 0.1667, 0.1667, 0.2378], ["H", 0.3333, 0.5, 0.2378], ["H", 0.5, 0.8333, 0.2378], ["H", 0.6667, 0.6667, 0.2378], ["H", 0.6667, 0.1667, 0.2378], ["H", 0.8333, 0.5, 0.2378], ["H", 0.0, 0.8333, 0.2378], ["H", 1.0, 0.3333, 0.2378], ["N", 0.1716, 0.8527, 0.5901], ["Sr", 0.6599, 0.6227, 0.624], ["O", 0.2253, 0.9284, 0.89], ["O", 0.606, 0.2325, 0.8696], ["O", 0.8341, 0.1882, 0.6508], ["O", 0.7723, 0.4306, 0.7691], ["Sr", 0.126, 0.2422, 0.8407], ["O", 0.6529, 0.8226, 0.5942], ["N", 0.9494, 0.0872, 0.8056], ["O", 0.9048, 0.3014, 0.713], ["O", 0.3978, 0.6137, 0.693], ["N", 0.9967, 0.2196, 0.9677], ["O", 0.6727, 0.4558, 0.6917], ["Si", 0.0118, 0.1032, 0.9466], ["Sr", 0.4377, 0.4114, 0.6864], ["Sr", 0.6013, 0.3138, 0.7346], ["O", 0.8578, 0.6644, 0.7965], ["O", 0.346, 0.1444, 0.587], ["Sr", 0.5335, 0.2006, 0.8268], ["O", 0.8419, 0.1653, 0.5925], ["N", 0.6565, 0.337, 0.9572], ["Sr", 0.9052, 0.5429, 0.9378], ["O", 0.8569, 0.162, 0.7583], ["O", 0.561, 0.9995, 0.9296], ["Sr", 0.846, 0.9889, 0.6232], ["Sr", 0.2372, 0.9349, 0.7204], ["Si", 0.7995, 0.1554, 0.7284], ["Sr", 0.5224, 0.9766, 0.7725], ["Sr", 0.8359, 0.7115, 0.6914], ["N", 0.1724, 0.1509, 0.934], ["O", 0.6351, 0.1154, 0.7294], ["Si", 0.2828, 0.2926, 0.9175], ["Si", 0.3281, 0.5843, 0.663], ["O", 0.4579, 0.1934, 0.7789], ["Si", 0.2597, 0.2159, 0.7322], ["O", 0.183, 0.3746, 0.5896], ["O", 0.152, 0.4943, 0.6663], ["Sr", 0.5956, 0.859, 0.6855], ["O", 0.8067, 0.0271, 0.7128], ["Si", 0.0156, 0.8348, 0.5999], ["N", 0.2878, 0.2649, 0.8066], ["Sr", 0.7633, 0.4871, 0.8768], ["O", 0.5096, 0.4904, 0.9615], ["Si", 0.1044, 0.7663, 0.8928], ["Sr", 0.9496, 0.6448, 0.751], ["O", 0.9744, 0.7682, 0.9089], ["Sr", 0.1728, 0.011, 0.7921], ["Sr", 0.8721, 0.313, 0.7954], ["N", 0.0007, 0.7184, 0.9716], ["Sr", 0.004, 0.1821, 0.6839], ["O", 0.6837, 0.8683, 0.791], ["Sr", 0.8747, 0.9474, 0.7542], ["Sr", 0.6616, 0.1666, 0.617], ["O", 0.9005, 0.5282, 0.6345], ["Sr", 0.5443, 0.6374, 0.7567], ["Sr", 0.2566, 0.5731, 0.9411], ["O", 0.4545, 0.9824, 0.5924], ["O", 0.3631, 0.7403, 0.6513], ["O", 0.695, 0.5487, 0.9238], ["Si", 0.5251, 0.8633, 0.9474], ["Sr", 0.0229, 0.3622, 0.6209], ["O", 0.0435, 0.6772, 0.8654], ["O", 0.1561, 0.9399, 0.6767], ["Sr", 0.8409, 0.3945, 0.6769], ["Si", 0.5751, 0.4147, 0.942], ["O", 0.7384, 0.8089, 0.6589], ["Si", 0.1554, 0.9995, 0.6482], ["N", 0.3966, 0.5095, 0.6438], ["O", 0.0127, 0.3782, 0.8387], ["O", 0.4902, 0.5148, 0.5897], ["N", 0.3788, 0.7293, 0.75], ["Sr", 0.1249, 0.2959, 0.7736], ["Sr", 0.5149, 0.5757, 0.8978], ["N", 0.6791, 0.0894, 0.8165], ["O", 0.5027, 0.7319, 0.9289], ["Sr", 0.7889, 0.1966, 0.9375], ["O", 0.3691, 0.1934, 0.7139], ["Si", 0.8639, 0.5196, 0.6027], ["O", 0.8902, 0.0322, 0.923], ["N", 0.5712, 0.4785, 0.7923], ["N", 0.7059, 0.3817, 0.5948], ["O", 0.028, 0.8596, 0.6324], ["Sr", 0.165, 0.9138, 0.9433], ["Si", 0.318, 0.9983, 0.6], ["Sr", 0.4576, 0.1126, 0.9041], ["O", 0.1525, 0.6795, 0.9127], ["O", 0.2049, 0.3078, 0.7157], ["O", 0.7588, 0.4285, 0.8215], ["Si", 0.4224, 0.3212, 0.7855], ["O", 0.045, 0.6684, 0.7045], ["Si", 0.7331, 0.4973, 0.7945], ["O", 0.9831, 0.9663, 0.9654], ["Sr", 0.1297, 0.7121, 0.6581], ["Sr", 0.1716, 0.5248, 0.7183], ["N", 0.106, 0.5241, 0.7726], ["Sr", 0.7919, 0.1893, 0.8628], ["Sr", 0.0972, 0.4866, 0.8812], ["O", 0.3711, 0.3491, 0.7544], ["O", 0.1282, 0.129, 0.6461], ["N", 0.3847, 0.821, 0.9685], ["Sr", 0.4051, 0.6706, 0.6057], ["O", 0.7124, 0.6893, 0.8689], ["N", 0.8866, 0.0009, 0.8345], ["Sr", 0.9095, 0.9049, 0.8815], ["O", 0.7714, 0.7186, 0.7353], ["O", 0.8762, 0.3646, 0.9009], ["Si", 0.77, 0.0083, 0.8105], ["O", 0.9984, 0.5139, 0.5891], ["Sr", 0.7017, 0.7124, 0.8236], ["Si", 0.2417, 0.6896, 0.7696], ["Sr", 0.7728, 0.7788, 0.9442], ["N", 0.2189, 0.8185, 0.7826], ["O", 0.3014, 0.0261, 0.6319], ["N", 0.449, 0.327, 0.9179], ["N", 0.8749, 0.6772, 0.5922], ["O", 0.9957, 0.964, 0.5892], ["N", 0.1368, 0.0696, 0.7468], ["Sr", 0.3214, 0.311, 0.614], ["O", 0.6639, 0.8978, 0.9664], ["Sr", 0.0477, 0.625, 0.8189], ["N", 0.2489, 0.4048, 0.9017]]}, "definitions": "The barrier for holes is the channel's valence edge less the insulator's, and that for electrons is the insulator's conduction edge less the channel's. By our own rule, the glass's valence edge passes over one filled level for every 20 anions, which in oxides usually puts it 0.2 to 0.7 eV under the highest, and with nitrogen can put it further. Its conduction edge passes over up to as many empty levels that are spread over fewer than ten atoms.", "notes_on_the_results": {"why_null": "Most of this design's stacks have no gap, so charge can cross their interfaces and pin the line-up. The mean barriers are left null, as are those of each stack with no gap."}, "run_times": ["r²SCAN and HSE06 on the channel's crystal (4 atoms): 11 s on 16 vCPUs (Intel Xeon).", "melt, quench and vibrations of the glass with PET-MAD, 6 runs (113 atoms): 2,794 to 3,001 s each on 4 vCPUs (AMD EPYC).", "r²SCAN relaxation of the glass in the DFT code, 6 runs (113 atoms): 117 to 831 s each on 16 vCPUs (AMD EPYC, Intel Xeon).", "levels of the glass in the DFT code, once with HSE06 and twice with dielectric-dependent PBE0, 6 runs (113 atoms): 263 to 908 s each on 16 vCPUs (AMD EPYC, Intel Xeon).", "melt and quench of the insulator on the channel with PET-MAD, 10 runs (289 atoms): 838 to 3,584 s each on 16 vCPUs (AMD EPYC, Intel Xeon).", "r²SCAN relaxation of the stack in the DFT code, 10 runs (379 atoms): 391 to 1,205 s each on 16 vCPUs (AMD EPYC, Intel Xeon)."]}